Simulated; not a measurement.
{"formula": "Nb3Ni5Sb5", "space_group": "C2", "property": "Bader charges", "method": {"name": "r²SCAN, with Bader's analysis of the density", "program": "our DFT code", "known_error": "In our tests on over 100 crystals, our DFT code's and VASP's mean charges of an element differed by 0.01 e in the median, and by about 0.3 e at most, in perchlorates, where our DFT code's match a calculation with all the electrons."}, "notes": ["Sites are numbered by element in the order of the structure's list, and are given only where an element's atoms differ by 0.05 e or more.", "A Bader charge is not an oxidation state: in a salt it's usually smaller, and in an alloy it also counts how the atoms share the space.", "Our own script averages the atoms' charges, and gives any maximum of the density on a bond between two like atoms of a non-metal or metalloid to those atoms.", "The values leave out spin–orbit coupling."], "caution": "The crystal's structure or ground state is in some doubt; see the notes after the results.", "structure": {"cell": {"a": 13.039, "b": 5.946, "c": 9.236, "beta": 134.72}, "sites": [["Nb", "2a", 0, 0, 0], ["Nb", "4c", 0.1007, 0.5076, 0.7979], ["Ni", "2b", 0, 0.2898, 0.5], ["Ni", "4c", 0.0833, 0.7581, 0.2804], ["Ni", "4c", 0.1939, 0.2419, 0.0853], ["Sb", "2a", 0, 0.4993, 0], ["Sb", "4c", 0.0975, 0.008, 0.7755], ["Sb", "4c", 0.2077, 0.5118, 0.5928]], "relaxed_in": "r²SCAN", "starting_structure": "a calculated one from the Open Quantum Materials Database"}, "values": {"mean_charges_e": {"Nb": 1.23, "Ni": -0.58, "Sb": -0.15}, "charges_of_unlike_sites_e": {"Ni1": -0.53, "Ni2": -0.51, "Ni3": -0.68}, "mean_basin_volumes_Å3": {"Nb": 14.9, "Ni": 15.6, "Sb": 26.4}}, "ground_state": {"method": "r²SCAN", "program": "our DFT code", "energy_above_hull_meV_per_atom": 0, "magnetic_order": "none"}, "notes_on_the_results": {"notes": ["The remaining notes are on the crystal's structure and ground state.", "Without spin–orbit coupling, a narrow gap in r²SCAN of a compound of Sb, Te, Hg or Tl can be too wide as well as too narrow."]}, "run_times": {"this_property": ["Our DFT code, r²SCAN single point with Bader charges (13 atoms, 160 k-points): 1.7 min on 4 vCPUs (AMD EPYC)."]}}